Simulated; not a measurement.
{"formula": "VCl2", "space_group": "P-3m1", "property": "vacancy", "of": {"defect": "V vacancy", "charge": 0}, "method": {"name": "r²SCAN+U+rVV10 (U = 1 eV on V) supercell, relaxed in a fixed cell", "program": "dft", "known_error": ""}, "notes": ["It is in an antiferromagnetic supercell of 72 atoms that repeats every 11.6 Å.", "With a U, the energy of elemental V has a shift that is fitted to measured formation enthalpies.", "In the compound the chemical potential of V is at most its element's, and wherever it is lower, the vacancy costs less by as much.", "Only the neutral defect was calculated, though in a crystal with a gap a charged one may cost less.", "The remaining notes are on the crystal's structure and ground state.", "In our tests on five chlorides and bromides, the gap in r²SCAN with a U was up to 1.5 eV too narrow.", "r²SCAN+U+rVV10 can choose the wrong magnetic order, or give one to a crystal that really has none."], "caution": "The crystal's structure or ground state is in some doubt; see the notes after the results.", "structure": {"cell": {"a": 3.585, "c": 5.802}, "sites": [["V", "1a", 0, 0, 0], ["Cl", "2d", "1/3", "2/3", 0.2395]], "relaxed_in": "r²SCAN+U+rVV10 (U = 1 eV on V)", "starting_structure": "a calculated one from the Materials Project"}, "values": {"formation_energy_with_its_atom_put_in_its_element_eV": 3.07, "element_as": "V's fitted energy", "change_of_net_moment_muB": null}, "ground_state": {"method": "r²SCAN+U+rVV10", "program": "dft", "energy_above_hull_meV_per_atom": 0, "magnetic_order": "antiferromagnetic"}, "notes_on_the_results": {"notes": ["Relaxing moves the nearest atoms: 6 Cl by 0.07 Å outwards on average.", "It has a net moment of 2.35 μB. This cell's electrons don't divide between the spins in whole numbers, as a lone defect's would, so its moment is unsure. The crystal's gap in r²SCAN+U+rVV10 is 3.24 eV, and the vacancy leaves 2.0 empty states in it, about 2.8 eV above the valence band, and 2.0 empty states about 0.2 eV above the valence band. Further empty levels lie down to about 0.3 eV under the conduction band, and its filled levels lie up to about 0.2 eV above the valence band.", "If V's charge in the crystal is +2, as was assumed, its vacancy leaves two holes. A U can hold them on single atoms, so relaxations were started with them on chosen atoms, and with none chosen. In the lowest, they go partly to 3 V at 3.6 Å from the empty site. The moment within those atoms' spheres is 2.1 to 2.2 μB, against 2.5 in the crystal. Of the three starts, one ended in that state. The start on 2 V at 3.6 Å ended with them partly on 2 V at 3.6 Å, at about the same energy. The start with none chosen ended with them partly on 2 V at 3.6 Å, at about the same energy. No start put a lone hole on a single anion. Other placements may be lower.", "A learned potential (PET-OMat) gave DFT its first guess, and found no other low minimum by pushing the atoms around this vacancy. Five further starting structures for DFT had a new bond or two between the vacancy's anions, or one anion moved into the empty site. Those gave no clearly lower form.", "The remaining notes are on the crystal's structure and ground state.", "A non-collinear magnetic order, of which none was calculated, is likely to be lower.", "In its magnetic order, a distortion strains the crystal by up to 0.7% and shifts atoms by up to 0.03 Å, which is averaged out in the structure that is given."]}, "run_times": {"this_property": ["The learned potential PET-OMat, relaxations of a supercell with a vacancy (71 atoms, 1 defect position): 24 s on 16 vCPUs (AMD EPYC).", "r²SCAN+U+rVV10 relaxation in a fixed cell, 19 runs (6 k-points, spin-polarised): from 77 s (71 atoms, 4 steps) to 7.3 min (71 atoms, 17 steps) on 16 vCPUs, summing to 86 min.", "r²SCAN+U+rVV10 single point (12 atoms, 36 k-points, spin-polarised): 11 s on 4 vCPUs (Intel Xeon).", "r²SCAN+U+rVV10 single point, 2 runs (spin-polarised): 7 s (12 atoms, 72 k-points) and 1.7 min (71 atoms, 12 k-points) on 16 vCPUs (Intel Xeon).", "Together these used 24 vCPU-hours.", "Its runs, timed or not, include those on the perfect crystal, but not any shared ones behind its element's energy."]}}